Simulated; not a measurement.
{"formula": "Pt7GaGe2", "space_group": "I4/mmm", "property": "optical response and colour of a metal", "method": {"name": "r²SCAN", "program": "dft", "known_error": "In our tests on 21 metals, its reflectance near 633 nm missed the measured one by 4 percentage points in the median, but by 19 to 28 in copper, TiN and AuAl₂, and in an earlier test by 38 in VN."}, "notes": ["The spectrum is that of independent particles, without local fields or spin–orbit coupling. The free electrons' damping isn't calculated, but taken as 0.1 eV. The transitions between bands are smeared by 0.1 eV, and their lifetimes, which would smooth peaks and dips, are left out.", "A reflectance is a flat surface's at normal incidence, and the colour is that of its mirror reflection in daylight. They and ε are means over polarisations. The film is free-standing and has that mean ε, and the sunlight is AM1.5G. The sphere is far smaller than the wavelength, and a value for a range is a mean over photon energy.", "The lowest plasmon is taken as the first energy at which ε₁ rises through zero with an ε₂ under 2, or under 5 if that zero is sharp. The strongest peak of energy loss can lie far higher. Over 8 eV ε₁ often grazes zero, so the plasmon can be many eV wide, and another zero could have counted. Its energy hasn't been tested against measurement."], "structure": {"cell": {"a": 3.995, "c": 19.944}, "sites": [["Pt", "2a", 0, 0, 0], ["Pt", "4d", 0, 0.5, 0.25], ["Pt", "8g", 0, 0.5, 0.0966], ["Ga", "2b", 0, 0, 0.5], ["Ge", "4e", 0, 0, 0.1725]], "relaxed_in": "r²SCAN", "starting_structure": "a calculated one from the Alexandria database"}, "values": {"unscreened_plasma_energy_of_free_electrons_eV": 4.11, "least_unscreened_plasma_energy_over_polarisations_eV": 3.96, "polarisation_of_plasmon_and_onset": "along c", "lowest_plasmon_eV": 19.9, "interband_onset_eV": null, "reflectance_percent": {"450 nm": 58, "550 nm": 61, "633 nm": 60, "650 nm": 60}, "permittivity_at_633_nm": {"ε1": -0.35, "ε2": 28}, "interband_ε2": {"0.5 eV": 57, "0.75 eV": 65, "1 eV": 31, "1.25 eV": 33, "1.5 eV": 33, "2 eV": 27, "3 eV": 14, "5 eV": 7.4}, "plasmonic_quality_−ε1/ε2_at_633_nm": 0.01, "colour_CIELAB": {"L*": 82, "a*": -2, "b*": 2, "C*": 3}, "sunlight_absorbed_by_an_opaque_piece_percent": 39, "daylight_through_a_10_nm_film_percent": 17, "width_of_hyperbolic_range_eV": 0.0, "absorption_of_a_small_sphere_in_water_um2_per_um3": {"400 to 700 nm": 13, "700 to 1350 nm": 4.3}, "mean_interband_ε2_from_800_to_2500_nm": 44}, "ground_state": {"method": "r²SCAN", "program": "dft", "energy_above_hull_meV_per_atom": 28, "magnetic_order": "none"}, "notes_on_the_results": {"notes": ["The free electrons' plasma energy is 4.11 eV (4.0 across c and 4.4 along c). The plasmon is given for light polarised along c, where the crystal conducts best. That polarisation's ε₁ first rises through zero at 1.07 eV, but with an ε₂ of 31 that is too damped to count as a plasmon. The lowest zero that is sharp, or has little loss, is the plasmon at 19.90 eV.", "Up to 8 eV, the mean ε₂ of the transitions between bands has a local peak of 73 at 0.6 eV. For light polarised along c, the ε₂ of the transitions between bands is already over 1 at 0.3 eV, the lowest energy that is looked at, so no onset is given. A clear window, in which it stays under 1 just above the plasmon, is looked for only where the plasmon lies under 5 eV.", "At 633 nm, by axis, ε is 4.7 + 28i across c and −11 + 28i along c. Depending on the polarisation, it reflects 56% across c and 66% along c, a contrast of 10 points.", "The absorption of a small sphere of it in water has no strong, clear peak between 0.5 and 5 eV, but rises to 58 μm² per μm³ by 5 eV. The sphere's plasmon needs ε₁ near −3.5 and a small ε₂.", "From 4.64 eV to 5.99 eV, ε₁ is negative for one polarisation and positive for another, and that is the widest of several such stretches. But to count as hyperbolic it has to be larger in size than ε₂ in both, and no such range is 0.05 eV wide. Within that stretch it comes nearest at 5.20 eV, where ε is −0.54 + 7.4i across c and 1.6 + 6.2i along c."]}, "run_times": {"this_property": ["r²SCAN single point with independent-particle optics (10 atoms, 512 k-points, 169 bands, k·p interpolation between the k-points): 1.9 min on 4 vCPUs (AMD EPYC)."]}}